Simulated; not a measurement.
{"property": "formation energy and charge levels of a defect in a 2D semiconductor or insulator", "host": "monolayer TiS₃ (ZrSe₃ type)", "formula": "TiS3", "defect": "an interstitial of Ti inside the layer", "symbol": "Ti_i", "series": ["Interstitials in monolayer TiS₃, with what is put in changing", "Monolayers with Ti as an interstitial, with the host changing"], "method": "Plane-wave PAW DFT in our DFT code, on a free-standing monolayer that repeats only in its plane, with no symmetry and no vibrations. r²SCAN+rVV10 made 113 rough relaxations in a cell of 64 sites at one k-point, from different sites, remade bonds, random moves and net spins, and from the lowest neutral shapes among 120 relaxations in the learned potential PET-MAD and in another. r²SCAN+rVV10 relaxed the lowest few at each charge in the main cell of 192 sites at Γ, and HSE06, which has no dispersion here, relaxed the lowest few of those, and each charge's shape at the next. r²SCAN+rVV10 also tried HSE06's lowest. rev-vdW-DF2 relaxed only r²SCAN+rVV10's lowest, or failing that HSE06's. Each of these three functionals has its own lattice, which is held. Forces were brought under 0.025 eV/Å. The charges from −2 to +2 were tried. The screened hybrid is a single point on HSE06's structure. It is r²SCAN with a share of exact exchange that follows the sheet's calculated screening, from 8% at short range to 100% at long range. Spin–orbit coupling is only in the values that name it, which are single points with any moment along the normal. Each listed charge's lowest state in the main cell was tested by our DFT code's search for lower electronic states. A charged cell is corrected to a lone defect by our own form of the dielectric-slab correction (after Komsa and others, Phys. Rev. X 4, 031044), with r²SCAN+rVV10's static polarisabilities and the far atoms' potentials.", "lab_check_and_known_error": "This kind missed its lab check for levels, sites and ionisation energies, and passed it for the type of doping. The levels were measured by tunnelling in Mo and W dichalcogenides on substrates, while these sheets are free, and are themselves uncertain by 0.1 to 0.35 eV. With spin–orbit shifts added, HSE06's one-electron levels missed 21 measured depths by 0.30 eV on average (14% of the gap, against a mark of 10%), mostly by being shallower, and ordered 87% of clearly different pairs rightly. Its charge transition levels missed 12 by 0.29 eV (15%), the screened hybrid's by 0.27 (14%), and both ordered only 55% rightly. HSE06 had the measured type of doping in 24 of 26 cases, and the site, shape or spin in 10 of 14, some of them measured on thicker crystals, and two hosts' ionisation energies missed by 3% on average. Before doubtful measurements were set aside those were 25 of 29, 10 of 15 and, for three hosts, 6%. No formation energy was checked against a measurement. In r²SCAN+rVV10, and mostly in Mo and W dichalcogenides, a cell about twice as large moved formation energies and levels by 0.02 eV on average (under 1% of the mean energy or gap), though a shallow carrier's can move by 0.2. In that functional VASP repeated 49 formation energies to 0.02 eV on average (0.7% of their mean size), and 99 levels to under 0.01 eV (0.3% of the gap). In 59 cases from across this kind, a search with three times the starts found an HSE06 state that was over 0.1 eV lower (4% of a typical gap) at 10 of 195 charges, by up to 0.85 eV, though at none in a Mo or W dichalcogenide.", "definitions": "A defect counts as named while its guests stay near their sites and no other atom leaves its own by most of a bond. Other defects of the same atoms, such as swaps, weren't searched in full. Charge transition levels are thermodynamic, between the lowest shapes and spins found at each charge, and include the weakly screened energy of charging a sheet in vacuum. Of the band gaps, only the screened hybrid's and G₀W₀'s have that energy too, so a level just beyond another method's edge (a negative depth) can be inside a free sheet's gap. The screened hybrid's depths can be a few tenths of an eV too large, as its gap is mostly wider than G₀W₀'s and lacks spin–orbit coupling. A substrate or a dielectric would narrow the gap, and make donors and acceptors shallower. A carrier spreads over the cell if its mean weight on the outer half of the atoms is over 60% of that on all. A charge that is only such a carrier isn't counted, and a method that doesn't hold a charge has no value for its levels. A defect that is positive at mid-gap acts as a donor, and one that is negative as an acceptor, while a neutral one may still be a deep trap. There two charges are given where a level lies within 0.1 eV, and a neutral defect's spread carrier counts as given up. The screening length is 2π times the in-plane polarisability. One-electron levels are Kohn–Sham eigenvalues above that method's valence band, aligned by the far atoms with no charge correction. They're among the ten bands on either side of the last filled one, less those that spread over the cell. Without spin or spin–orbit coupling each holds two electrons. HSE06's solid reservoirs have r²SCAN+rVV10's cells, which are scaled to its own minimum unless they hold layers, chains or molecules. In a limit that is rich in one of the host's elements, the monolayer sets the other's, and no further compound is considered. A method in which the monolayer is unstable against its elements has no such limits. Heights count from the bent sheet, and nearest atoms are in Å from the defect's middle, with z along the normal. Moments are Hirshfeld's. A small v is a vacancy.", "notes": ["In HSE06 and r²SCAN+rVV10 neutral Ti_i is metastable, since the same atoms are lower as another defect, which is described at the end. No barrier between them was calculated, and no other neutral value is of that form.", "Ti_i(+1) is counted, in r²SCAN+rVV10 and the runs that start from it, with a net spin of 1 μB and another shape. There: One Ti lies 1.19 Å from the sheet's middle plane, in line with a site of Ti on the sheet's far side along the normal, with 6 S at 2.23 (×2), 2.37 (×2) and 2.62 (×2) Å and 5 Ti at 2.68 and 3.13 (×4) Å. Of the host's atoms, these have drawn apart: S–Ti from 2.66 to 3.12 Å (×2).", "Ti_i(+1) has another spin within 0.05 eV in HSE06, so its spin is undecided.", "Ti_i(0) has another spin within 0.05 eV in HSE06, so its spin is undecided.", "Ti_i(0) has opposed moments in HSE06, which favours them, so it may be a broken-symmetry stand-in for the true spin state. Its largest moment is 0.7 μB there, and 0.1 in r²SCAN+rVV10.", "Ti_i(0) ended with other moments in r²SCAN+rVV10 with spin–orbit coupling than it started with.", "At the charge -1, r²SCAN+rVV10 didn't hold a further electron at the defect.", "At the charge -2, HSE06 didn't hold a further electron at the defect.", "In HSE06 the charge +2 is stable over less than 0.15 eV, which is within the method's error."], "host_values": {"lattice_constants_Å": {"HSE06": [3.395, 5.007], "r²SCAN+rVV10": [3.401, 5.007], "rev-vdW-DF2": [3.396, 4.993]}, "bonds_in_HSE06_Å": {"S–S": [2.03], "Ti–S": [2.44, 2.47, 2.66]}, "band_gap_eV": {"HSE06": 1.09, "screened hybrid": 1.51, "r²SCAN+rVV10": 0.52, "rev-vdW-DF2": 0.3, "r²SCAN+rVV10 with spin–orbit coupling": 0.52, "G₀W₀ from r²SCAN, on HSE06's structure": 1.37}, "valence_band_from_the_vacuum_eV": {"HSE06": -5.76, "screened hybrid": -6.03, "r²SCAN+rVV10": -5.59, "rev-vdW-DF2": -5.58, "r²SCAN+rVV10 with spin–orbit coupling": -5.59}, "static_screening_length_in_r²SCAN+rVV10_Å": 69.6, "formation_energy_eV_per_formula_unit": {"HSE06": -4.48, "r²SCAN+rVV10": -4.47, "rev-vdW-DF2": -4.16}}, "formation_energy_when_neutral_eV": {"caution": "Some of these results are doubtful; see the notes after them.", "from hcp Ti": {"HSE06": -0.36, "r²SCAN+rVV10": -0.55, "rev-vdW-DF2": -0.7}, "Ti-rich": {"HSE06": -0.36, "r²SCAN+rVV10": -0.55, "rev-vdW-DF2": -0.7}, "S-rich": {"HSE06": 4.12, "r²SCAN+rVV10": 3.92, "rev-vdW-DF2": 3.46}, "notes_on_the_results": {"caution": ["The defect overlaps its images, so this value depends on the cell's size. In r²SCAN+rVV10 it moves by +0.36 eV from Γ to the zone's boundary. In r²SCAN+rVV10 and rev-vdW-DF2 a carrier spreads over the cell, unlike in HSE06. At the charge 0 the same atoms were 0.8 eV lower as another defect, in HSE06, which isn't counted."]}}, "energy_released_as_the_free_neutral_atom_joins_the_sheet_eV": {"HSE06": 4.45, "r²SCAN+rVV10": 5.42, "rev-vdW-DF2": 6.1}, "charge_with_the_Fermi_level_at_mid_gap": {"HSE06": "+1 or 0", "screened hybrid": "+1 or 0", "r²SCAN+rVV10": "+1", "rev-vdW-DF2": "+1"}, "charges_stable_within_the_gap": {"HSE06": [2, 1, 0], "screened hybrid": [2, 1, 0]}, "charge_transition_levels": [{"transition": "(+2/+1)", "caution": "Some of these results are doubtful; see the notes after them.", "from_the_vacuum_eV": {"HSE06": -5.63, "screened hybrid": -5.6, "r²SCAN+rVV10": -5.9, "rev-vdW-DF2": -6.09, "r²SCAN+rVV10 with spin–orbit coupling": -5.9}, "above_the_valence_band_eV": {"HSE06": 0.14, "screened hybrid": 0.43, "r²SCAN+rVV10": -0.31, "rev-vdW-DF2": -0.51, "r²SCAN+rVV10 with spin–orbit coupling": -0.31}, "below_the_conduction_band_eV": {"HSE06": 0.96, "screened hybrid": 1.08, "r²SCAN+rVV10": 0.83, "rev-vdW-DF2": 0.81, "r²SCAN+rVV10 with spin–orbit coupling": 0.83}, "notes_on_the_results": {"caution": ["The defect overlaps its images, so this value depends on the cell's size. In r²SCAN+rVV10 it moves by +0.16 eV from Γ to the zone's boundary. In r²SCAN+rVV10, rev-vdW-DF2 and r²SCAN+rVV10 with spin–orbit coupling a carrier spreads over the cell, unlike in HSE06. At the charge +1, r²SCAN+rVV10 has another shape or spin than HSE06, and rev-vdW-DF2 starts from that. At the charge +1 the same atoms were 0.3 eV lower as another defect, in r²SCAN+rVV10's rough search, which isn't counted."]}}, {"transition": "(+1/0)", "caution": "Some of these results are doubtful; see the notes after them.", "from_the_vacuum_eV": {"HSE06": -5.18, "screened hybrid": -5.23, "r²SCAN+rVV10": -5.25, "rev-vdW-DF2": -5.41, "r²SCAN+rVV10 with spin–orbit coupling": -5.34}, "above_the_valence_band_eV": {"HSE06": 0.58, "screened hybrid": 0.79, "r²SCAN+rVV10": 0.34, "rev-vdW-DF2": 0.16, "r²SCAN+rVV10 with spin–orbit coupling": 0.25}, "below_the_conduction_band_eV": {"HSE06": 0.51, "screened hybrid": 0.71, "r²SCAN+rVV10": 0.18, "rev-vdW-DF2": 0.13, "r²SCAN+rVV10 with spin–orbit coupling": 0.27}, "notes_on_the_results": {"caution": ["In r²SCAN+rVV10, rev-vdW-DF2 and r²SCAN+rVV10 with spin–orbit coupling a carrier spreads over the cell, unlike in HSE06. At the charge +1, r²SCAN+rVV10 has another shape or spin than HSE06, and rev-vdW-DF2 starts from that. At the charge +1 the same atoms were 0.3 eV lower as another defect, in r²SCAN+rVV10's rough search, which isn't counted. At the charge 0 the same atoms were 0.8 eV lower as another defect, in HSE06, which isn't counted."]}}], "agreement_of_the_methods": "HSE06, r²SCAN+rVV10 and rev-vdW-DF2 agree on the sign of the formation energy from the elements, and span 0.34 eV, or 49% of the largest. HSE06, screened hybrid, r²SCAN+rVV10 and rev-vdW-DF2 agree on its charge at mid-gap, though a level lies close to there. From the vacuum, the 4 functionals' (+2/+1) levels span 0.49 eV, or 45% of HSE06's gap. From the vacuum, the 4 functionals' (+1/0) levels span 0.23 eV, or 21% of HSE06's gap.", "states": [{"charge": 2, "method": "HSE06", "net_spin_μB": 0, "structure": "One Ti lies 1.17 Å from the sheet's middle plane, in line with a site of Ti on the sheet's far side along the normal, with 6 S at 2.23 (×2), 2.39 (×2) and 2.57 (×2) Å and 5 Ti at 2.63 and 3.12 (×4) Å. Of the host's atoms, these have drawn apart: S–Ti from 2.66 to 3.19 Å (×2).", "Bader_charges_e": ["Ti +1.52"], "one_electron_levels_in_the_gap_eV": {"HSE06": [], "r²SCAN+rVV10 with spin–orbit coupling": []}, "charge_correction_eV": 2.77, "nearest_atoms": ["Ti 0.00 0.00 -1.21", "S 2.12 0.00 -0.52", "S -2.12 0.00 -0.52", "S 0.00 1.46 -3.10", "S 0.00 -1.46 -3.10", "S 0.00 2.15 0.20", "S 0.00 -2.15 0.20", "Ti 0.00 0.00 1.42", "Ti 1.84 2.51 -1.38", "Ti -1.84 2.51 -1.38", "Ti 1.84 -2.51 -1.38", "Ti -1.84 -2.51 -1.38"], "next_states_found": [{"higher_by_eV": {"HSE06": 0.26}, "net_spin_μB": 2, "structure": "One Ti lies 1.61 Å from the sheet's middle plane, in a hollow, with 5 S at 2.25, 2.32, 2.42 (×2) and 2.49 Å and 5 Ti at 3.00, 3.13, 3.16, 3.39 and 3.62 Å. Of the host's atoms, these have drawn together: Ti–Ti from 4.02 to 3.64 Å. Of the host's atoms, these have drawn apart: S–Ti from 2.66 to 3.17 Å, S–Ti from 2.47 to 3.18 Å, S–Ti from 2.66 to 3.24 Å, S–Ti from 2.66 to 3.28 Å and S–Ti from 2.47 to 3.58 Å."}, {"higher_by_eV": {"HSE06": 0.27}, "net_spin_μB": 0, "structure": "One Ti lies 1.59 Å from the sheet's middle plane, in a hollow, with 5 S at 2.25, 2.29, 2.41 (×2) and 2.50 Å and 5 Ti at 2.98, 3.16 (×2), 3.36 and 3.54 Å. Of the host's atoms, these have drawn together: Ti–Ti from 4.02 to 3.67 Å. Of the host's atoms, these have drawn apart: S–Ti from 2.47 to 3.09 Å, S–Ti from 2.66 to 3.13 Å, S–Ti from 2.66 to 3.25 Å (×2) and S–Ti from 2.47 to 3.53 Å. Its moments are opposed (a broken-symmetry state), so this isn't a true gap between multiplets."}]}, {"charge": 1, "method": "HSE06", "net_spin_μB": 3, "structure": "One Ti lies 1.56 Å from the sheet's middle plane, in a hollow, with 5 S at 2.28, 2.30, 2.41, 2.45 and 2.47 Å and 5 Ti at 3.00 (×3), 3.52 and 3.55 Å. Of the host's atoms, these have drawn apart: S–Ti from 2.47 to 2.95 Å, S–Ti from 2.66 to 3.14 Å, S–Ti from 2.66 to 3.17 Å, S–Ti from 2.66 to 3.26 Å and S–Ti from 2.47 to 3.56 Å.", "largest_moments_μB": ["Ti 0.98", "Ti 0.62", "Ti 0.61", "Ti 0.12", "Ti 0.06", "Ti 0.05", "S 0.05"], "Bader_charges_e": ["Ti +1.56"], "one_electron_levels_in_the_gap_eV": {"HSE06": ["0.03: up, filled, 61% on Ti, 39% on S", "0.19: up, filled, 69% on Ti, 30% on S"], "r²SCAN+rVV10 with spin–orbit coupling": ["0.00: filled"]}, "charge_correction_eV": 0.69, "nearest_atoms": ["Ti 0.00 0.00 -1.61", "S -1.77 -0.77 -0.39", "S 1.91 -0.67 -0.53", "S 0.76 1.29 -3.51", "S 0.13 1.76 0.08", "S 0.25 -1.92 -3.15", "Ti -1.80 2.37 -1.28", "Ti 0.10 -0.64 1.31", "Ti 1.94 2.29 -1.57", "S -0.01 3.09 -2.92", "S -3.13 1.07 -2.80", "Ti -1.71 -3.06 -1.27", "Ti 1.85 -3.03 -1.39", "S 0.11 -3.05 0.39"], "next_states_found": [{"higher_by_eV": {"HSE06": 0.0}, "net_spin_μB": 1, "structure": "One Ti lies 1.56 Å from the sheet's middle plane, in a hollow, with 5 S at 2.28 (×2), 2.42 and 2.46 (×2) Å and 5 Ti at 3.00 (×3), 3.51 and 3.53 Å. Of the host's atoms, these have drawn apart: S–Ti from 2.47 to 2.93 Å, S–Ti from 2.66 to 3.15 Å, S–Ti from 2.66 to 3.17 Å, S–Ti from 2.66 to 3.20 Å and S–Ti from 2.47 to 3.54 Å. Its moments are opposed (a broken-symmetry state), so this isn't a true gap between multiplets."}, {"higher_by_eV": {"HSE06": 0.04}, "net_spin_μB": 1, "structure": "One Ti lies 1.17 Å from the sheet's middle plane, in line with a site of Ti on the sheet's far side along the normal, with 6 S at 2.23 (×2), 2.39 (×2) and 2.58 (×2) Å and 5 Ti at 2.66 and 3.12 (×4) Å. Of the host's atoms, these have drawn apart: S–Ti from 2.44 to 2.90 Å and S–Ti from 2.66 to 3.16 Å (×2)."}]}, {"charge": 0, "method": "HSE06", "net_spin_μB": 2, "structure": "One Ti lies 1.19 Å from the sheet's middle plane, in line with a site of Ti on the sheet's far side along the normal, with 6 S at 2.23 (×2), 2.39 (×2) and 2.60 (×2) Å and 5 Ti at 2.66, 3.10 (×2) and 3.16 (×2) Å. Of the host's atoms, these have drawn apart: S–Ti from 2.66 to 3.14 Å (×2).", "largest_moments_μB": ["Ti 0.73", "Ti 0.73", "Ti -0.52", "Ti 0.36", "Ti 0.16", "Ti 0.15"], "Bader_charges_e": ["Ti +1.54"], "one_electron_levels_in_the_gap_eV": {"HSE06": ["0.11: up, filled, 58% on Ti, 42% on S", "0.29: up, filled, 73% on Ti, 27% on S", "0.34: up, filled, 73% on Ti, 27% on S"], "r²SCAN+rVV10 with spin–orbit coupling": ["0.00 (×2): filled"]}, "nearest_atoms": ["Ti 0.00 0.00 -1.25", "S -2.11 -0.01 -0.53", "S 2.11 0.01 -0.53", "S 0.01 1.47 -3.13", "S -0.01 -1.46 -3.13", "S 0.00 2.18 0.19", "S 0.00 -2.17 0.19", "Ti 0.00 0.00 1.41", "Ti 1.82 2.51 -1.39", "Ti -1.82 -2.50 -1.39", "Ti 1.88 -2.54 -1.42", "Ti -1.88 2.54 -1.42"], "next_states_found": [{"higher_by_eV": {"HSE06": 0.0}, "net_spin_μB": 0, "structure": "One Ti lies 1.19 Å from the sheet's middle plane, in line with a site of Ti on the sheet's far side along the normal, with 6 S at 2.23 (×2), 2.39 (×2) and 2.61 (×2) Å and 5 Ti at 2.66, 3.10 (×2) and 3.17 (×2) Å. Of the host's atoms, these have drawn apart: S–Ti from 2.66 to 3.13 Å and S–Ti from 2.66 to 3.14 Å. Its moments are opposed (a broken-symmetry state), so this isn't a true gap between multiplets."}, {"higher_by_eV": {"HSE06": 0.15}, "net_spin_μB": 4, "structure": "One Ti lies 1.58 Å from the sheet's middle plane, in a hollow, with 5 S at 2.28, 2.31, 2.41, 2.43 and 2.48 Å and 5 Ti at 3.00 (×2), 3.03, 3.53 and 3.57 Å. Of the host's atoms, these have drawn apart: S–Ti from 2.47 to 2.96 Å, S–Ti from 2.66 to 3.18 Å, S–Ti from 2.66 to 3.25 Å, S–Ti from 2.66 to 3.32 Å and S–Ti from 2.47 to 3.57 Å."}]}], "lowest_neutral_shapes_of_the_search": [{"method": "r²SCAN+rVV10, roughly, in the small cell", "above_the_lowest_eV": 0.0, "net_spin_μB": 2, "structure": "One Ti lies 1.19 Å from the sheet's middle plane, in line with a site of Ti on the sheet's far side along the normal, with 6 S at 2.24 (×2), 2.37 (×2) and 2.59 (×2) Å and 5 Ti at 2.66 and 3.13 (×4) Å. Of the host's atoms, these have drawn apart: S–Ti from 2.66 to 3.12 Å (×2)."}, {"method": "r²SCAN+rVV10, roughly, in the small cell", "above_the_lowest_eV": 0.04, "net_spin_μB": 2, "structure": "One Ti lies 1.58 Å from the sheet's middle plane, in a hollow, with 5 S at 2.25, 2.27, 2.29, 2.39 and 2.56 Å and 5 Ti at 2.96, 2.99, 3.06, 3.43 and 3.54 Å. Of the host's atoms, these have drawn together: S–S from 2.97 to 2.19 Å. Of the host's atoms, these have drawn apart: S–S from 2.04 to 2.59 Å, S–Ti from 2.66 to 3.12 Å, S–Ti from 2.66 to 3.17 Å and S–Ti from 2.49 to 3.47 Å."}, {"method": "r²SCAN+rVV10, roughly, in the small cell", "above_the_lowest_eV": 0.11, "net_spin_μB": 0, "structure": "One S lies 0.77 Å outwards and 1.11 Å sideways from a site of S, with 2 Ti at 2.22 and 2.74 Å. From it, that site's other neighbours are 1 S at 2.87 Å and 1 Ti at 4.40 Å. One Ti lies 0.95 Å inwards and 0.64 Å sideways from a site of S, with 7 S at 2.22, 2.40, 2.49 (×2), 2.66, 2.68 and 2.84 Å and 3 Ti at 2.71, 2.73 and 3.40 Å. Of the host's atoms, these have drawn together: S–Ti from 2.66 to 2.31 Å and Ti–Ti from 4.03 to 3.57 Å. Of the host's atoms, these have drawn apart: S–Ti from 2.66 to 3.58 Å."}, {"method": "r²SCAN+rVV10, roughly, in the small cell", "above_the_lowest_eV": 0.14, "net_spin_μB": 0, "structure": "One Ti lies 1.42 Å from the sheet's middle plane, in line with a site of Ti on the sheet's far side along the normal, with 5 S at 2.21, 2.23, 2.25, 2.30 and 2.64 Å and 5 Ti at 2.81, 3.04 (×2) and 3.31 (×2) Å. Of the host's atoms, these have drawn together: S–S from 2.97 to 2.19 Å. Of the host's atoms, these have drawn apart: S–S from 2.04 to 2.56 Å."}], "the_same_neutral_atoms_as_another_defect": {"lower_by_eV": {"HSE06": 0.82, "r²SCAN+rVV10": 0.9}, "method": "HSE06", "net_spin_μB": 2, "structure": "One S lies 2.78 Å beyond the sheet's outer plane of atoms, in line with a site of S along the normal, with 1 Ti at 2.08 Å. One Ti lies 0.71 Å beyond the sheet's outer plane of atoms, in line with a site of S along the normal, with 6 S at 2.08, 2.45 (×2), 2.48, 2.53 and 3.09 Å and 2 Ti at 3.31 and 3.43 Å. A site of S is empty, and around it S–Ti is 2.38 and 2.45 Å, against 2.47 Å in the perfect sheet."}, "run_times": ["r²SCAN+rVV10 single point in our DFT code (64 atoms): 19 s on 4 vCPUs (AMD EPYC).", "r²SCAN+rVV10 rough relaxations of the search, up to eight in turn, in our DFT code, 25 runs (65 atoms): 103 to 4,949 s each on 4 vCPUs (AMD EPYC, Intel Xeon).", "relaxations with a learned potential, and not DFT (65 atoms): 15 s on one shared H100.", "relaxations with the learned potential PET-MAD, and not DFT (65 atoms): 167 s on 16 vCPUs (Intel Xeon).", "r²SCAN+rVV10 single point in our DFT code, 5 runs (192 to 193 atoms): 48 to 300 s each on 16 vCPUs (AMD EPYC, Intel Xeon).", "r²SCAN+rVV10 relaxation in our DFT code, 16 runs (193 atoms): 120 to 1,315 s each on 16 vCPUs (AMD EPYC, AMD EPYC 9755, Intel Xeon).", "HSE06 single point in our DFT code (192 atoms): 14 s on one H200.", "HSE06 relaxation in our DFT code, 13 runs (193 atoms): 16 to 66 s each on one H100.", "r²SCAN+rVV10 search for a lower electronic state in our DFT code, 4 runs (193 atoms): 553 to 888 s each on 16 vCPUs (AMD EPYC, Intel Xeon).", "HSE06 search for a lower electronic state in our DFT code, 5 runs (193 atoms): 56 to 116 s each on one H100.", "screened hybrid single point in our DFT code (192 atoms): 42 s on one H200.", "screened hybrid single point with a search for a lower electronic state in our DFT code, 3 runs (193 atoms): 65 to 183 s each on one H100.", "rev-vdW-DF2 single point in our DFT code (192 atoms): 39 s on 16 vCPUs (AMD EPYC).", "rev-vdW-DF2 relaxation with a search for a lower electronic state in our DFT code, 3 runs (193 atoms): 127 to 639 s each on 16 vCPUs (AMD EPYC, Intel Xeon).", "r²SCAN+rVV10 spin–orbit single point in our DFT code (192 atoms): 20 s on one H200.", "r²SCAN+rVV10 spin–orbit single point with a search for a lower electronic state in our DFT code, 3 runs (193 atoms): 30 to 67 s each on one H100."]}